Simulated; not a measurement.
{"formula": "RuIr4Ga5", "space_group": "P4/mmm", "property": "orbital make-up of the electronic states", "method": {"name": "r²SCAN, with Löwdin's projections of the states", "program": "our DFT code", "known_error": "In our tests on 61 crystals, our DFT code and VASP agreed within 0.05 eV on a centre and 1 point on a share nine times in ten, but another choice of orbitals often changes a share by 10 to 60% of itself, and typically moves a centre by 0.1 eV, or by 0.3 for an early metal's d and 0.7 for a metal's p."}, "notes": ["Our DFT code projects the states on free atoms' orbitals, made orthogonal by Löwdin's method, and our own script averages over energy, so counts and shares are approximate.", "A shell's centre is the mean energy of the middle 80% of its filled states, over all its element's atoms, and its marks are the means around their 10% and 90% points. Its count includes its share of the bonds, so a formally empty shell has one too.", "Energies are from the Fermi level, and states are counted down to −12 eV, or −17 for Ga 4s and Ga 4p. A shell may have gaps between its marks, so its centre is a mean and needn't be a level. Weight in a distant band can pull a mark far out, and the centre too.", "Densities of states are of both spins, and are converged to about 5%, except beside narrow peaks and in dips. Those at the Fermi level are averaged over about 0.1 eV, so beside a steep edge they take in its tail.", "The rest of the states lies in shells that aren't named, such as most elements' outer s, or in no orbital, as between the atoms. Most metals' empty p shells aren't projected on, so their neighbours' counts and shares take in part of that weight.", "These states are calculated without spin–orbit coupling, which would split Ir 5d."], "values": {"filled_shells": {"Ru 4d": {"electrons_per_atom": 7.5, "centre_eV": -2.33, "lower_mark_eV": -5.4, "upper_mark_eV": -0.7}, "Ir 5d": {"electrons_per_atom": 8.1, "centre_eV": -3.54, "lower_mark_eV": -6.4, "upper_mark_eV": -1.6}, "Ga 4s": {"electrons_per_atom": 1.0, "centre_eV": -8.46, "lower_mark_eV": -11.1, "upper_mark_eV": -4.8}, "Ga 4p": {"electrons_per_atom": 2.1, "centre_eV": -5.26, "lower_mark_eV": -9.5, "upper_mark_eV": -1.9}}, "states_at_the_fermi_level_per_eV_per_atom": 0.19, "mean_states_per_eV_per_atom_in_ranges_from_the_fermi_level": {"−1.5 to 0 eV": 0.42, "−0.3 to 0 eV": 0.19, "0 to 0.3 eV": 0.19, "0 to 1.5 eV": 0.41}, "shares_at_the_fermi_level_percent": {"Ir 5d": 45, "Ru 4d": 19, "Ga 4p": 16, "Ga 4s": 11, "the rest": 8}, "states_at_the_fermi_level_per_eV_per_atom_of_its_element": {"Ru 4d": 0.36, "Ir 5d": 0.21, "Ga 4s": 0.04, "Ga 4p": 0.062}}, "structure": {"cell": {"a": 3.019, "c": 15.07}, "sites": [["Ru", "1a", 0, 0, 0], ["Ir", "2g", 0, 0, 0.2], ["Ir", "2g", 0, 0, 0.4], ["Ga", "1d", 0.5, 0.5, 0.5], ["Ga", "2h", 0.5, 0.5, 0.0945], ["Ga", "2h", 0.5, 0.5, 0.2975]], "relaxed_in": "r²SCAN", "starting_structure": "a calculated one from the Alexandria database"}, "ground_state": {"method": "r²SCAN", "program": "our DFT code", "energy_above_hull_meV_per_atom": 19, "magnetic_order": "none"}, "notes_on_the_results": {"notes": ["Within 1.5 eV of the Fermi level the density of states, per eV and atom and averaged over about 0.1 eV, is highest (0.82) at the lower end of that range. Within 1.5 eV of the Fermi level it is lowest (0.18) at +0.05 eV."]}, "run_times": {"this_property": ["Our DFT code, r²SCAN single point with density of states (10 atoms, 432 k-points, 2,420-point k-mesh for the density of states): 20 s on 16 vCPUs (AMD EPYC)."]}}